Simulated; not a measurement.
{"formula": "In4Ga3Sn2", "space_group": "C2/c", "property": "electric field gradients and quadrupole couplings", "method": {"name": "r²SCAN", "program": "dft", "known_error": "In our tests on 74 crystals, 83 quadrupole couplings of various elements lay typically 10% from the measured ones, and within 25% four times in five, though small ones can be far off."}, "notes": ["The gradients are for atoms at rest. Vzz is the tensor's principal value of largest size. A coupling is the size of eQVzz/h, for the isotope's tabulated quadrupole moment Q (Stone, IAEA, INDC(NDS)-0833, 2021). A site's number counts its element's sites in the structure's order.", "Spin–orbit coupling is left out, which can move the gradients at and beside In and Sn. In our tests it moved some heavy elements' by next to nothing, and Bi's in Bi₂Se₃ by over half.", "The remaining notes are on the crystal's structure and ground state.", "r²SCAN puts grey tin, the reference for Sn, about 0.1 eV per atom too far below white tin, the metal (against the real difference in Mehl et al., arXiv:2010.07168). So a metal's formation energy can be about 0.1 eV too high for each Sn atom, as our fit to measured intermetallics also finds, with a wide scatter. That changes its energy above the hull only where elemental Sn is a competing phase."], "caution": "Some of these results are doubtful; see the notes after them.", "values": {"sites": {"In1": {"Vzz_1e21_V_per_m2": -8.76, "asymmetry": 0.5, "isotope": "115In", "quadrupole_coupling_size_MHz": 163, "highest_NQR_line_MHz": 26.7}, "In2": {"Vzz_1e21_V_per_m2": 4.08, "asymmetry": 0.98, "isotope": "115In", "quadrupole_coupling_size_MHz": 76.2, "highest_NQR_line_MHz": 11.6}, "Ga1": {"Vzz_1e21_V_per_m2": 2.68, "asymmetry": 0.96, "Vzz_axis": "at 89° to its shortest bond (to Sn)", "isotope": "69Ga", "quadrupole_coupling_size_MHz": 11.1, "highest_NQR_line_MHz": 6.32}, "Ga2": {"Vzz_1e21_V_per_m2": -3.51, "asymmetry": 0.12, "Vzz_axis": "at 20° to its shortest bond (to Ga)", "isotope": "69Ga", "quadrupole_coupling_size_MHz": 14.5, "highest_NQR_line_MHz": 7.28}, "Sn": {"Vzz_1e21_V_per_m2": 4.8, "asymmetry": 0.94}}}, "structure": {"cell": {"a": 11.637, "b": 13.999, "c": 5.972, "beta": 114.96}, "sites": [["In", "8f", 0.0511, 0.1778, 0.0422], ["In", "8f", 0.1595, 0.3209, 0.678], ["Ga", "4e", 0, 0.5161, 0.25], ["Ga", "8f", 0.1258, 0.0031, 0.3495], ["Sn", "8f", 0.1859, 0.3894, 0.2088]], "relaxed_in": "r²SCAN", "starting_structure": "a calculated one from the Alexandria database"}, "ground_state": {"method": "r²SCAN", "program": "dft", "energy_above_hull_meV_per_atom": 87, "magnetic_order": "none"}, "notes_on_the_results": {"notes": ["By Löwdin's projections, Ga1's p orbital along the axis of Vzz holds 0.58 electrons, and the two across it 0.66 each on average; Ga2's p orbital along the axis of Vzz holds 0.65 electrons, and the two across it 0.60 each on average. These counts move charge from anions to cations, so they compare only between sites with like neighbours, and to about 0.03 electron. In our tests an imbalance of under 0.2 electron followed the gradient poorly.", "At In1, In2 and Sn, a coarser mesh of k-points may change the gradient by up to a quarter, or by 0.04 × 10²¹ V/m² where it is small.", "Where the asymmetry is near 1, Vzz's sign and axis say little."]}, "run_times": {"this_property": ["r²SCAN single point with electric field gradients, 2 runs (18 atoms): 31 s (216 k-points) and 66 s (480 k-points) on 16 vCPUs (Intel Xeon).", "r²SCAN single point (18 atoms, 216 k-points): 58 s on 16 vCPUs (Intel Xeon).", "Together these used 41 vCPU-minutes."]}}